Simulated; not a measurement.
{"material": "amorphous SiO₂/largely crystalline HfO₂ with an oxide layer of 75% Y and 25% Nb", "family": "dipole layers between amorphous silica and largely crystalline hafnia", "design": {"dopant": "Nb", "codopant": "Y", "share": 75}, "added_cations_1e14_per_cm2": {"Nb": 1.81, "Y": 5.44}, "method": "Learned potentials made this structure. NEP89 quenched the two films, and PET-MAD relaxed them, and then, with every mass set to 25 u, melted the middle of the stack at 5000 K, held it at 3200 K for 4.5 ps, cooled it to 1400 K in 9 ps and then to 100 K, and relaxed it. r²SCAN at 500 eV (PAW, Γ point, dipole correction) then relaxed it for up to 12 steps, towards 0.12 eV/Å. Atoms tagged 0 stayed where the potentials put them, and those tagged 2 moved as one body. The undoped stacks' and crystalline oxides' values were calculated beforehand in the DFT code, with the same PAW files. A threshold shift is the vacuum step of a blank, which is the same stack with a layer of HfO₂, less this stack's.", "check_against_measurements": "This method missed its check: for six elements, differences between mean shifts were 0.32 V off, where 0.25 was allowed and predicting no change gives 0.44. That supports a large change's direction, and not its size. The other quantities are unchecked. No measured shift was compared for Nb. Measured with Y alone, in other stacks: −0.14 V for 0.1 nm of its oxide, and −0.22 V for 0.7 nm (Zheng et al., IEEE Transactions on Electron Devices, 2022).", "limits": "There is no silicon channel, gate metal or fixed charge, and the layer was put at the interface by hand. The potentials have no explicit long-range electrostatics. PET-MAD's energies favour large dipoles more than r²SCAN's do, so it probably exaggerates differences between layers. The slab's free faces can set its gap. The melt's height is fixed by an assumed volume for each oxide, which the added thickness mostly repeats.", "note": "This is one small glass. Its step scatters from glass to glass by 0.6 to 1.2 V, depending on the layer, so only the mean of many is a prediction. A state's shares are as the DFT code divides it among the atoms, and another division would give other shares.", "zero_of_the_shifts": "The blank only adds HfO₂ to HfO₂, which should shift nothing, yet its vacuum step lies 0.26 ± 0.05 V from that of the stack with no layer, for an unknown cause. So the zero of these shifts is unsure by about that much, and those from the blank were mostly more negative than the measured ones.", "threshold_shift_of_all_cells_V": {"mean": -0.374, "standard_error": 0.071, "cells": 128, "mean_from_the_stack_with_no_layer": -0.109}, "r2SCAN": {"vacuum_step_hafnia_less_silica_eV": -1.26, "slab_gap_eV": 3.149, "highest_filled_state_shares": {"O": 0.95, "Si": 0.02, "Hf": 0.01, "Nb": 0.0, "Y": 0.01}, "lowest_empty_state_shares": {"O": 0.34, "Si": 0.01, "Hf": 0.01, "Nb": 0.59, "Y": 0.04}, "threshold_shift_V": -0.265, "largest_force_left_eV_per_angstrom": 0.111, "dopants": {"Nb": {"effective_coordination_number": 4.09, "oxygen_bond_angstrom": 1.902, "share_of_its_oxygens_on_Si": 0.44, "share_of_its_oxygens_on_Hf": 0.33}, "Y": {"effective_coordination_number": 5.05, "oxygen_bond_angstrom": 2.267, "share_of_its_oxygens_on_Si": 0.67, "share_of_its_oxygens_on_Hf": 0.27}}, "Si_O_Si_bridges": 39, "oxygens_on_one_Si": 18, "O_O_bonds": 0}, "structure_from_the_learned_potentials": {"cell_angstrom": [10.5, 10.5, 29.0], "elements": "O Si Si O O O Si O O O O Si O Si Si O Si Si O O O Si Si O O O O O O O O O Si O O O Si Si O O O Si O O O O Si O Si O Si O O O O Si O O Si Si O O Si Si O O Si O Si O O O Hf O O Hf O O Hf O O O Hf Hf Hf O O Hf O O Hf O O Hf O O O Hf O O O O O O Hf Hf O O O O O O O O O O O Hf Hf O O O O O O Hf Hf O O Hf O O Hf Hf Hf O O O O Hf O Hf Hf Hf O O Nb O O O O O Y Y O O Y O Nb Y O O Y Y O O", "tags": "1101111001111010111110111011011110010100000000110000011001111100100100001221221122211221221112221111111221112112122212211121221222112222211112211111111111111111111111", "positions_angstrom": [[0.977, 2.373, 9.837], [1.805, 8.137, 9.252], [0.545, 3.571, 8.665], [10.288, 2.034, 12.681], [0.202, 4.766, 9.706], [6.969, 10.369, 12.308], [2.743, 3.174, 13.137], [4.433, 6.752, 5.078], [5.133, 9.379, 5.574], [9.7, 0.659, 10.481], [4.813, 5.459, 9.312], [10.222, 6.19, 10.313], [2.145, 1.866, 13.997], [8.955, 9.348, 6.715], [5.767, 6.944, 12.834], [5.259, 4.156, 5.134], [0.559, 5.689, 13.318], [1.639, 9.091, 16.277], [7.007, 7.1, 13.824], [4.98, 2.001, 9.72], [6.083, 2.199, 13.415], [8.358, 6.497, 7.968], [3.03, 7.048, 14.421], [3.262, 2.868, 11.662], [3.935, 3.67, 14.113], [4.256, 7.725, 7.516], [8.829, 6.492, 9.523], [10.25, 5.913, 11.922], [6.817, 6.023, 7.892], [5.608, 3.62, 18.304], [0.409, 8.119, 16.526], [6.05, 7.957, 11.55], [5.939, 0.868, 9.121], [9.848, 2.943, 7.691], [9.446, 10.3, 7.929], [4.314, 7.465, 13.518], [4.066, 5.213, 5.512], [0.356, 1.491, 11.207], [5.896, 3.523, 7.545], [5.955, 1.586, 5.619], [10.474, 4.151, 5.402], [6.244, 3.152, 5.999], [1.408, 8.662, 7.752], [2.59, 8.597, 5.511], [10.284, 9.016, 5.789], [8.441, 7.936, 7.289], [5.863, 0.555, 13.29], [5.548, 10.115, 10.146], [6.064, 0.06, 6.233], [7.864, 3.404, 5.812], [1.165, 8.214, 6.219], [2.559, 4.74, 5.065], [1.379, 4.453, 7.568], [7.519, 1.152, 9.109], [1.72, 6.87, 13.441], [1.242, 4.994, 6.016], [0.971, 6.608, 6.048], [2.566, 6.691, 9.133], [6.671, 9.339, 11.067], [8.715, 0.071, 9.371], [5.528, 5.456, 12.347], [6.867, 4.102, 9.873], [9.262, 3.897, 6.476], [3.867, 6.323, 8.305], [2.641, 9.289, 9.952], [5.434, 0.229, 7.732], [4.122, 8.143, 5.918], [0.517, 7.599, 10.096], [6.134, 4.733, 8.606], [9.126, 5.378, 7.118], [7.634, 10.082, 6.076], [3.843, 5.244, 7.111], [3.869, 2.424, 18.532], [5.537, 7.743, 22.119], [5.536, 10.467, 21.925], [0.23, 2.443, 18.49], [9.037, 7.743, 22.117], [7.289, 5.257, 23.88], [0.074, 7.582, 18.47], [0.314, 3.835, 19.956], [9.039, 10.466, 21.926], [0.286, 2.816, 23.93], [9.037, 3.964, 23.507], [9.006, 4.962, 19.785], [7.278, 2.419, 18.575], [3.786, 5.258, 23.88], [9.035, 2.492, 22.117], [3.838, 7.659, 18.599], [3.786, 8.066, 23.932], [7.286, 2.815, 23.935], [9.024, 10.258, 19.788], [0.244, 1.145, 20.189], [6.456, 4.559, 15.434], [9.038, 9.213, 23.509], [0.287, 8.065, 23.932], [0.288, 0.008, 23.882], [8.974, 1.039, 18.185], [2.006, 5.077, 19.757], [3.787, 6.397, 20.258], [3.099, 5.976, 15.583], [7.299, 6.355, 20.224], [3.703, 9.093, 19.992], [8.971, 6.298, 18.188], [0.286, 5.258, 23.88], [2.038, 3.963, 23.506], [7.213, 7.675, 18.541], [0.444, 9.122, 19.759], [2.023, 1.296, 18.308], [7.287, 0.006, 23.882], [3.716, 3.89, 19.937], [7.331, 1.135, 20.237], [9.039, 5.217, 21.922], [0.28, 2.65, 16.0], [2.038, 10.466, 21.925], [5.538, 5.217, 21.924], [5.538, 2.492, 22.12], [5.538, 1.095, 18.364], [5.538, 3.964, 23.507], [7.286, 6.628, 22.406], [1.957, 3.809, 18.013], [6.888, 2.019, 16.357], [8.994, 3.572, 18.212], [2.038, 2.492, 22.117], [7.421, 7.953, 16.49], [3.787, 2.816, 23.933], [3.787, 1.377, 22.408], [5.551, 4.994, 19.804], [7.288, 8.065, 23.934], [2.036, 5.217, 21.924], [2.037, 9.213, 23.508], [0.21, 6.351, 20.224], [3.781, 1.135, 20.248], [0.286, 6.627, 22.406], [5.538, 9.214, 23.509], [0.286, 1.377, 22.407], [2.037, 7.744, 22.116], [3.787, 0.007, 23.883], [4.061, 2.702, 16.442], [4.387, 0.331, 12.563], [2.062, 10.364, 19.74], [5.527, 8.914, 18.19], [7.286, 1.378, 22.408], [3.786, 6.628, 22.406], [5.523, 10.227, 19.818], [7.304, 3.836, 20.094], [2.47, 9.222, 17.681], [5.658, 2.972, 15.306], [10.045, 5.634, 14.548], [1.191, 10.429, 15.354], [7.239, 9.114, 20.064], [2.735, 8.552, 15.132], [2.017, 6.625, 18.387], [3.384, 0.701, 10.516], [7.386, 10.158, 16.234], [9.051, 0.543, 14.969], [1.52, 4.289, 13.395], [2.628, 10.218, 13.563], [1.542, 0.498, 11.746], [0.048, 1.477, 14.616], [8.047, 6.209, 15.37], [5.834, 10.444, 14.764], [7.982, 9.285, 10.09], [5.48, 3.633, 11.418], [2.33, 3.998, 15.849], [5.474, 6.398, 18.326], [8.936, 8.876, 18.314]]}, "structure_after_r2SCAN": {"cell_angstrom": [10.5, 10.5, 29.0], "elements": "O Si Si O O O Si O O O O Si O Si Si O Si Si O O O Si Si O O O O O O O O O Si O O O Si Si O O O Si O O O O Si O Si O Si O O O O Si O O Si Si O O Si Si O O Si O Si O O O Hf O O Hf O O Hf O O O Hf Hf Hf O O Hf O O Hf O O Hf O O O Hf O O O O O O Hf Hf O O O O O O O O O O O Hf Hf O O O O O O Hf Hf O O Hf O O Hf Hf Hf O O O O Hf O Hf Hf Hf O O Nb O O O O O Y Y O O Y O Nb Y O O Y Y O O", "tags": "1101111001111010111110111011011110010100000000110000011001111100100100001221221122211221221112221111111221112112122212211121221222112222211112211111111111111111111111", "positions_angstrom": [[1.032, 2.355, 9.716], [1.809, 8.171, 9.255], [0.545, 3.571, 8.665], [10.186, 2.341, 12.416], [0.172, 4.755, 9.733], [6.862, 10.608, 12.296], [2.586, 3.526, 12.85], [4.433, 6.752, 5.078], [5.133, 9.379, 5.574], [9.709, 0.724, 10.409], [4.797, 5.433, 9.304], [10.172, 6.22, 10.26], [2.009, 2.334, 13.865], [8.955, 9.348, 6.715], [5.675, 7.199, 12.706], [5.259, 4.156, 5.134], [0.465, 6.014, 13.164], [1.212, 9.392, 15.857], [7.006, 7.324, 13.573], [4.886, 2.166, 9.559], [6.029, 2.588, 13.226], [8.358, 6.497, 7.968], [2.893, 7.394, 14.184], [3.035, 3.182, 11.376], [3.855, 4.068, 13.702], [4.256, 7.725, 7.516], [8.777, 6.508, 9.513], [10.026, 6.096, 11.866], [6.817, 6.023, 7.892], [5.179, 4.109, 17.848], [-0.067, 8.469, 16.019], [5.902, 8.209, 11.436], [5.899, 1.036, 9.057], [9.848, 2.943, 7.691], [9.446, 10.3, 7.929], [4.27, 7.789, 13.443], [4.066, 5.213, 5.512], [0.352, 1.586, 11.11], [5.896, 3.523, 7.545], [5.955, 1.586, 5.619], [10.474, 4.151, 5.402], [6.244, 3.152, 5.999], [1.408, 8.662, 7.752], [2.59, 8.597, 5.511], [10.284, 9.016, 5.789], [8.441, 7.936, 7.289], [5.717, 0.981, 13.06], [5.497, 10.343, 10.12], [6.064, 0.06, 6.233], [7.864, 3.404, 5.812], [1.165, 8.214, 6.219], [2.559, 4.74, 5.065], [1.379, 4.453, 7.568], [7.501, 1.264, 9.025], [1.634, 7.173, 13.155], [1.242, 4.994, 6.016], [0.971, 6.608, 6.048], [2.607, 6.736, 9.172], [6.593, 9.569, 11.034], [8.679, 0.168, 9.326], [5.375, 5.74, 12.195], [6.864, 4.133, 9.88], [9.262, 3.897, 6.476], [3.867, 6.323, 8.305], [2.573, 9.383, 9.925], [5.434, 0.229, 7.732], [4.122, 8.143, 5.918], [0.497, 7.595, 10.022], [6.134, 4.733, 8.606], [9.126, 5.378, 7.118], [7.634, 10.082, 6.076], [3.843, 5.244, 7.111], [3.425, 2.905, 18.101], [5.067, 8.261, 21.644], [5.066, 10.984, 21.45], [-0.21, 2.921, 18.022], [8.567, 8.26, 21.642], [6.819, 5.774, 23.405], [-0.355, 8.085, 18.05], [-0.146, 4.338, 19.49], [8.569, 10.984, 21.451], [-0.184, 3.334, 23.455], [8.567, 4.481, 23.032], [8.556, 5.452, 19.312], [6.838, 2.899, 18.131], [3.316, 5.775, 23.405], [8.565, 3.01, 21.642], [3.374, 8.116, 18.151], [3.316, 8.583, 23.457], [6.816, 3.333, 23.461], [8.57, 10.751, 19.334], [-0.22, 1.648, 19.713], [6.293, 5.049, 15.22], [8.568, 9.73, 23.034], [-0.183, 8.582, 23.457], [-0.182, 0.525, 23.408], [8.512, 1.496, 17.714], [1.556, 5.544, 19.306], [3.329, 6.893, 19.795], [2.898, 6.328, 15.356], [6.859, 6.857, 19.745], [3.235, 9.578, 19.533], [8.547, 6.781, 17.687], [-0.184, 5.775, 23.405], [1.568, 4.48, 23.032], [6.725, 8.168, 18.074], [-0.04, 9.618, 19.351], [1.59, 1.745, 17.839], [6.817, 0.523, 23.408], [3.285, 4.389, 19.496], [6.883, 1.633, 19.781], [8.569, 5.734, 21.448], [-0.058, 2.978, 15.674], [1.568, 10.983, 21.45], [5.068, 5.735, 21.449], [5.068, 3.01, 21.645], [5.07, 1.587, 17.944], [5.068, 4.481, 23.032], [6.816, 7.146, 21.932], [1.532, 4.254, 17.614], [6.529, 2.414, 15.995], [8.551, 4.054, 17.746], [1.568, 3.009, 21.643], [7.011, 8.423, 16.07], [3.317, 3.334, 23.458], [3.317, 1.894, 21.933], [5.11, 5.484, 19.34], [6.818, 8.582, 23.459], [1.566, 5.734, 21.449], [1.567, 9.73, 23.033], [-0.272, 6.861, 19.755], [3.306, 1.621, 19.796], [-0.184, 7.145, 21.931], [5.068, 9.731, 23.034], [-0.184, 1.894, 21.932], [1.566, 8.261, 21.641], [3.317, 0.524, 23.409], [3.69, 3.172, 16.047], [4.316, 0.856, 12.228], [1.598, 10.843, 19.288], [5.041, 9.391, 17.738], [6.816, 1.895, 21.934], [3.316, 7.146, 21.931], [5.044, 10.707, 19.36], [6.864, 4.338, 19.638], [1.891, 9.606, 17.324], [5.378, 3.538, 15.021], [10.114, 5.916, 14.515], [0.93, 10.776, 15.003], [6.78, 9.616, 19.577], [2.473, 8.881, 14.888], [1.549, 7.071, 17.94], [3.222, 0.88, 10.297], [7.127, 10.608, 15.903], [8.78, 0.896, 14.61], [1.39, 4.63, 13.116], [2.88, 10.804, 13.697], [1.544, 0.703, 11.774], [-0.18, 1.768, 14.299], [8.015, 6.626, 15.218], [5.297, 10.882, 14.506], [7.921, 9.435, 10.098], [5.266, 3.901, 11.29], [1.922, 4.42, 15.48], [5.017, 6.878, 17.87], [8.498, 9.376, 17.841]]}, "run_times": ["melt and quench of 2 cells with the learned potential PET-MAD, 64 runs (166 atoms): 2,129 to 5,341 s each on 4 vCPUs (AMD EPYC, Intel Xeon).", "r²SCAN relaxation, 128 runs (166 atoms): 112 to 781 s each on 16 vCPUs (AMD EPYC, Intel Xeon).", "HSE06 single point, 4 runs (166 atoms): 390 to 720 s each on 16 vCPUs (AMD EPYC, Intel Xeon)."]}